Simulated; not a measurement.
{"formula": "Cs2LiRuCl6", "space_group": "P-3m1", "property": "magnetic ground state among collinear orders", "method": {"name": "r²SCAN+rVV10", "program": "dft", "known_error": "On insulators without a U in our tests, it told rightly whether a magnet has a net moment or is an antiferromagnet in 124 of 135, missed measured ordered moments by 0.4 μB on average, and gave an order to 9 of 22 that really have none. Its competing phases and elements may have used any of our builds. Put on one zero, their energies agreed within 0.13 meV per atom in nine of ten, but about one magnetic run in fifty ended in another state."}, "notes": ["The moments are spins alone, and a site's is that within a sphere whose radius is about 0.4 of its atom's shortest bond. That holds only a third to three quarters of a 4d or 5d ion's spin.", "Without a U, the gap in r²SCAN+rVV10 of a compound with moments on an open d shell can be several times too narrow."], "caution": "Some of these results are doubtful; see the notes after them.", "values": {"magnetic_order": "antiferromagnetic", "kind_of_order_is_decided_in_this_method": false, "net_moment_μB_per_formula_unit": 0.0, "site_moments_μB": {"Ru": [0.73, -0.73]}, "list_of_orders_from_another_structure_or_filling": [{"order": "the ground state's order (spins opposed in all of the Ru–Ru pairs at 5.94 Å and 2/3 at 7.11 Å)", "energy_meV_per_magnetic_atom": -123}, {"order": "spins opposed in none of the Ru–Ru pairs at 5.94 Å and 2/3 at 7.11 Å", "energy_meV_per_magnetic_atom": -121}, {"order": "parallel spins", "energy_meV_per_magnetic_atom": 0}, {"order": "spins opposed in all of the Ru–Ru pairs at 5.94 Å and none at 7.11 Å", "energy_meV_per_magnetic_atom": 11.4}]}, "structure": {"cell": {"a": 7.113, "c": 5.96}, "sites": [["Cs", "2d", "1/3", "2/3", 0.246], ["Li", "1a", 0, 0, 0], ["Ru", "1b", 0, 0, 0.5], ["Cl", "6i", 0.1571, 0.8429, 0.7325]], "relaxed_in": "r²SCAN+rVV10", "starting_structure": "a calculated one, made by putting other elements into a structure from the Materials Project or the Crystallography Open Database and relaxing it with the learned potential PET-OMat"}, "ground_state": {"method": "r²SCAN+rVV10", "program": "dft", "energy_above_hull_meV_per_atom": 0}, "notes_on_the_results": {"notes": ["By their coarse meshes of k-points, the list's energies can be several meV off.", "The magnetic order is undecided, since the lowest states are too close to rank with confidence. One of them has a net moment of 1.0 μB per formula unit, and the values are for another. Spins are opposed in all of the Ru–Ru pairs at 5.96 Å and in 2/3 at 7.11 Å. The spins form alternating (011) layers, 4.3 Å apart.", "This is the lowest state found from seven collinear starts. The list's distances and energies, per Ru, are from rougher runs with fewer k-points, on the structure to which parallel spins first relaxed. With the two compared states relaxed and with the full k-points, this state lies 0.5 meV per Ru below parallel spins. The list leaves out the state without moments, which lies at +179. In the list, the states at 0 and +11.4 are metals.", "Parallel spins gain 126 meV per Ru on leaving the crystal's symmetry, under which the electrons share a degenerate level's orbitals equally. That comes from filling some of those orbitals rather than others, together with the distortion, and mostly from the filling if the atoms hardly move. The comparison of the orders allows for it.", "In its magnetic order, a distortion strains the crystal by up to 0.3% and shifts atoms by up to 0.02 Å, which is averaged out in the structure that is given.", "The list is from before parallel spins gained 126 meV per Ru, so its differences hold much of that gain, and aren't couplings of the spins.", "The ground state leaves out spin–orbit coupling, which is strong on Ru, and can change or remove the moments, and with them the order and any gap."]}}